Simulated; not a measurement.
{"formula": "TiZnSn", "space_group": "Amm2", "property": "orbital make-up of the electronic states", "method": {"name": "r²SCAN, with Löwdin's projections of the states", "program": "our DFT code", "known_error": "In our tests on 61 crystals, our DFT code and VASP agreed within 0.05 eV on a centre and 1 point on a share nine times in ten, but another choice of orbitals often changes a share by 10 to 60% of itself, and typically moves a centre by 0.1 eV, or by 0.3 for an early metal's d and 0.7 for a metal's p."}, "notes": ["Our DFT code projects the states on free atoms' orbitals, made orthogonal by Löwdin's method, and our own script averages over energy, so counts and shares are approximate.", "A shell's centre is the mean energy of the middle 80% of its filled states, over all its element's atoms, and its marks are the means around their 10% and 90% points. Its count includes its share of the bonds, so a formally empty shell has one too.", "In our tests against measurement (in arXiv:1505.05245 and arXiv:2007.11150), r²SCAN put the d states of Zn and Cd 1.6 to 3.2 eV too high.", "Energies are from the Fermi level, and states are counted down to −17 eV. A shell may have gaps between its marks, so its centre is a mean and needn't be a level. Weight in a distant band can pull a mark far out, and the centre too.", "Densities of states are of both spins, and are converged to about 5%, except beside narrow peaks and in dips. Those at the Fermi level are averaged over about 0.1 eV, so beside a steep edge they take in its tail.", "The rest of the states lies in shells that aren't named, such as most elements' outer s, or in no orbital, as between the atoms. Most metals' empty p shells aren't projected on, so their neighbours' counts and shares take in part of that weight.", "These states are calculated without spin–orbit coupling, which would split Sn 5p."], "structure": {"cell": {"a": 4.182, "b": 3.987, "c": 12.724}, "sites": [["Ti", "2a", 0, 0, 0], ["Ti", "2a", 0, 0, 0.31], ["Zn", "2b", 0.5, 0, 0.1499], ["Zn", "2b", 0.5, 0, 0.4907], ["Sn", "2a", 0, 0, 0.6496], ["Sn", "2b", 0.5, 0, 0.8438]], "relaxed_in": "r²SCAN", "starting_structure": "a calculated one from the Alexandria database"}, "values": {"filled_shells": {"Ti 3d": {"electrons_per_atom": 3.2, "centre_eV": -1.64, "lower_mark_eV": -4.8, "upper_mark_eV": -0.3}, "Zn 3d": {"electrons_per_atom": 9.9, "centre_eV": -7.77, "lower_mark_eV": -8.1, "upper_mark_eV": -7.4}, "Sn 5s": {"electrons_per_atom": 1.5, "centre_eV": -8.2, "lower_mark_eV": -10.5, "upper_mark_eV": -3.8}, "Sn 5p": {"electrons_per_atom": 3.3, "centre_eV": -3.68, "lower_mark_eV": -7.5, "upper_mark_eV": -1.3}}, "states_at_the_fermi_level_per_eV_per_atom": 0.44, "mean_states_per_eV_per_atom_in_ranges_from_the_fermi_level": {"−1.5 to 0 eV": 0.54, "−0.3 to 0 eV": 0.5, "0 to 0.3 eV": 0.34, "0 to 1.5 eV": 0.89}, "shares_at_the_fermi_level_percent": {"Ti 3d": 74, "Sn 5p": 10, "Sn 5s": 1, "Zn 3d": 1, "the rest": 14}, "states_at_the_fermi_level_per_eV_per_atom_of_its_element": {"Ti 3d": 0.99, "Zn 3d": 0.009, "Sn 5s": 0.014, "Sn 5p": 0.14}}, "ground_state": {"method": "r²SCAN", "program": "our DFT code", "energy_above_hull_meV_per_atom": 62, "magnetic_order": "none"}, "notes_on_the_results": {"notes": ["Within 1.5 eV of the Fermi level the density of states, per eV and atom and averaged over about 0.1 eV, is highest (1.47) at +1.45 eV. Within 1.5 eV of the Fermi level it is lowest (0.32) at +0.20 eV."]}, "run_times": {"this_property": ["Our DFT code, r²SCAN single point with density of states (6 atoms, 9×9×9 k-mesh, 4,624-point k-mesh for the density of states): 78 s on 16 vCPUs (Intel Xeon)."]}}